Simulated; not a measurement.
{"formula": "Ca6AgZn", "space_group": "I4/mmm", "property": "plasma frequency and Fermi velocity", "method": {"name": "r²SCAN", "program": "The DFT code and BoltzTraP2 26.3.1", "known_error": "In our tests on 28 metals, its plasma frequencies missed the measured ones by 13% in the median and were mostly too high, most of all in the magnets Fe and FeSn, at 1.7 and 2.6 times the measured."}, "notes": ["BoltzTraP2 interpolated the bands from 1368 irreducible k-points. The sums over the Fermi surface are at 300 K, without spin–orbit coupling. The plasma frequency is Drude's, unscreened. All electrons are taken to have one mean free path λ, which isn't calculated. Correlations that make electrons heavier are left out."], "values": {"plasma_frequency_eV": 4.02, "rms_fermi_velocity_1e5_m_per_s": 4.62, "resistivity_times_mean_free_path_1e-16_ohm_m2": 15.7, "lowest_plasma_frequency_eV": 3.98, "highest_plasma_frequency_eV": 4.12, "resistivity_times_mean_free_path_along_best_axis_1e-16_ohm_m2": 14.4, "resistivity_times_mean_free_path_along_worst_axis_1e-16_ohm_m2": 16.4}, "structure": {"cell": {"a": 5.302, "c": 19.111}, "sites": [["Ca", "4e", 0, 0, 0.2507], ["Ca", "8g", 0, 0.5, 0.0929], ["Ag", "2a", 0, 0, 0], ["Zn", "2b", 0, 0, 0.5]], "relaxed_in": "r²SCAN", "starting_structure": "a calculated one from the Alexandria database"}, "ground_state": {"method": "r²SCAN", "program": "dft", "energy_above_hull_meV_per_atom": 25, "magnetic_order": "none"}, "notes_on_the_results": {"notes": ["The plasma frequency is 3.98 eV in the ab plane and 4.12 along c, with a root mean square of 4.02. On their own k-mesh, these sums have 0.98 states per eV and atom at the Fermi level.", "The resistivity times λ is 16.4 × 10⁻¹⁶ Ω m² in the ab plane and 14.4 along c, with a harmonic mean of 15.7."]}, "run_times": {"this_property": ["r²SCAN single point with band energies (8 atoms, 243 k-points, bands at 46 k-points): 22 s on 4 vCPUs (AMD EPYC).", "r²SCAN single point with band energies, 8 runs (8 atoms, 243 k-points): from 9 s (bands at 212 k-points) to 26 s (bands at 1,368 k-points) on 16 vCPUs (AMD EPYC), summing to 2.0 min.", "BoltzTraP2, band interpolation and Boltzmann transport, 5 runs (8 atoms): from 3 s (7 bands, 46 irreducible k-points) to 18 s (8 bands, 1,368 irreducible k-points) on 4 vCPUs (AMD EPYC), summing to 37 s.", "Together these used 36 vCPU-minutes."]}}